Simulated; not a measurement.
{"formula": "C4H6B12Cs2I12N2", "space_group": "C2/m", "property": "band gap", "method": {"name": "HSE06, without phonons or spin–orbit coupling, but for the values that name the coupling", "program": "dft", "known_error": "In our tests on 150 semiconductors to which it gave 1 to 4 eV, HSE06 missed the measured gap by 0.3 eV on average, and was up to about 1 eV too narrow in ionic ones."}, "notes": ["The change that spin–orbit coupling makes to the gap is from HSE06 made self-consistent with it.", "HSE06's band edges weren't searched for again with the coupling, so its gap with that may really be narrower.", "In our tests on 16 gaps under 4 eV, HSE06 with the coupling was 0.2 eV narrower than measured on average, and it can be 1 eV narrower in an ionic crystal.", "Coordinates of k are in the reciprocal axes of the conventional cell."], "caution": "The crystal's structure or ground state is in some doubt; see the notes after the results.", "values": {"band_gap_eV": 2.81, "gap_type": "indirect", "valence_top_at": "zone-boundary point k = (1, 0, −0.5)", "conduction_bottom_at": "Γ", "least_direct_gap_eV": 2.98, "least_direct_gap_at": "Γ", "band_gap_with_spin_orbit_eV": 2.67, "least_direct_gap_with_spin_orbit_eV": 2.89}, "structure": {"cell": {"a": 15.898, "b": 12.398, "c": 10.593, "beta": 122.28}, "sites": [["Cs", "4g", 0, 0.2053, 0], ["B", "4i", 0.375, 0, 0.4259], ["B", "4i", 0.4618, 0, 0.6223], ["B", "8j", 0.0502, 0.3829, 0.4847], ["B", "8j", 0.07, 0.4283, 0.6583], ["C", "4i", 0.0915, 0, 0.8115], ["C", "4i", 0.1473, 0, 0.7401], ["N", "4i", 0.0468, 0, 0.8687], ["H", "4i", 0.0966, 0, 0.619], ["H", "8j", 0.1938, 0.072, 0.7727], ["I", "4i", 0.2149, 0, 0.329], ["I", "4i", 0.4127, 0, 0.7787], ["I", "8j", 0.1119, 0.234, 0.4612], ["I", "8j", 0.1617, 0.3387, 0.8637]], "relaxed_in": "r²SCAN+rVV10", "starting_structure": "a calculated one from the Open Quantum Materials Database"}, "ground_state": {"method": "r²SCAN+rVV10", "program": "dft", "energy_above_hull_meV_per_atom": 164, "band_gap_eV": 2.16, "band_gap_with_spin_orbit_eV": 2.04, "magnetic_order": "none"}, "notes_on_the_results": {"notes": ["The remaining notes are on the crystal's structure and ground state.", "The ground state's band edges weren't searched for again with spin–orbit coupling, so its gap with that may be too wide."]}, "run_times": {"this_property": ["HSE06 single point with band energies, 2 runs (38 atoms): 27 s (9 k-points, bands at 1 k-point) and 38 s (12 k-points, bands at 3 k-points) on 32 vCPUs (AMD EPYC).", "HSE06+SOC single point with band energies (38 atoms, 9 k-points, bands at 1 k-point): 2.1 min on 32 vCPUs (AMD EPYC).", "Together these used 1.7 vCPU-hours."]}}